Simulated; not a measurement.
{"formula": "W3Ru", "space_group": "Pm-3n", "property": "electric field gradients and quadrupole couplings", "method": {"name": "r²SCAN", "program": "dft", "known_error": "In our tests on 74 crystals, 83 quadrupole couplings of various elements lay typically 10% from the measured ones, and within 25% four times in five, though small ones can be far off."}, "notes": ["The gradients are for atoms at rest. Vzz is the tensor's principal value of largest size.", "Spin–orbit coupling is left out, which can move the gradients at and beside W. In our tests it moved some heavy elements' by next to nothing, and Bi's in Bi₂Se₃ by over half.", "We haven't compared a gradient at W with measurement, so the known error doesn't cover it."], "structure": {"cell": {"a": 4.98}, "sites": [["W", "6c", 0.25, 0, 0.5], ["Ru", "2a", 0, 0, 0]], "relaxed_in": "r²SCAN", "starting_structure": "a calculated one from the Alexandria database"}, "values": {"sites": {"W": {"Vzz_1e21_V_per_m2": -1.06, "asymmetry": 0.0, "Vzz_axis": "along ⟨100⟩ (towards a neighbouring W)"}, "Ru": {"Vzz_1e21_V_per_m2": 0.0}}}, "ground_state": {"method": "r²SCAN", "program": "dft", "energy_above_hull_meV_per_atom": 123, "magnetic_order": "none"}, "notes_on_the_results": {"notes": ["Among the atoms of W, Vzz lies along 3 different directions.", "By Löwdin's projections, W's d orbitals hold 4.99 electrons, and dxy + dx²−y² − (dxz + dyz)/2 − dz² is −0.23, with z along the axis of Vzz. These counts move charge from anions to cations, so they compare only between sites with like neighbours, and to about 0.03 electron. A positive imbalance makes Vzz more positive, but uneven p orbitals, which aren't counted, often outweigh it."]}, "run_times": {"this_property": ["r²SCAN single point with electric field gradients, 2 runs (8 atoms): 14 s (1,458 k-points) and 25 s (3,456 k-points) on 4 vCPUs (Intel Xeon).", "r²SCAN single point (8 atoms, 686 k-points): 11 s on 4 vCPUs (Intel Xeon).", "Together these used 3.3 vCPU-minutes."]}}